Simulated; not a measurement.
{"formula": "TiTaSbO6", "space_group": "P-31c", "property": "spin–orbit splittings at the band edges", "method": {"name": "r²SCAN with spin–orbit coupling", "program": "dft", "known_error": "In our tests on 11 semiconductors with no atom heavier than tellurium, r²SCAN's split-off energies were typically 5% under the measured ones (in Carrier and Wei, arXiv:cond-mat/0403409), while its gaps are usually too narrow, and its spin splittings have had only one test against measurement (Sakano et al., arXiv:1205.3005)."}, "notes": ["The bands, and so the gap, were made self-consistent with spin–orbit coupling, with no atom moved.", "The crystal has an inversion, which with time reversal keeps every level twofold, so no band's spins are split.", "The remaining notes are on the crystal's structure and ground state.", "The gap in r²SCAN is typically 20 to 30% too narrow, by our tests."], "values": {"r²SCAN_gap_without_the_coupling_eV": 1.11, "r²SCAN_gap_with_the_coupling_eV": 1.09, "valence_top_at": "Γ", "conduction_bottom_at": "M", "valence_spin_splitting_meV": 0, "valence_spin_splitting_coefficient_α_eV_Å": 0, "conduction_spin_splitting_meV": 0, "conduction_spin_splitting_coefficient_α_eV_Å": 0}, "structure": {"cell": {"a": 5.19, "c": 9.611}, "sites": [["Ti", "2c", "1/3", "2/3", 0.25], ["Ta", "2d", "2/3", "1/3", 0.25], ["Sb", "2b", 0, 0, 0], ["O", "12i", 0.0031, 0.3647, 0.1384]], "relaxed_in": "r²SCAN", "starting_structure": "a calculated one from the Alexandria database"}, "ground_state": {"method": "r²SCAN", "program": "dft", "energy_above_hull_meV_per_atom": 107, "magnetic_order": "none"}, "notes_on_the_results": {"notes": ["Without the coupling, neither edge is a threefold level that lies clear of the other bands, so no split-off energy is given.", "The remaining notes are on the crystal's structure and ground state.", "Another structure of this formula, one from the Materials Project in space group P-1, lies 99 meV per atom below the crystal."]}, "run_times": {"this_property": ["r²SCAN+SOC single point with band energies (18 atoms, 48 k-points, with a search for the band edges over many further k-points): 14 s on 16 vCPUs (AMD EPYC)."]}}